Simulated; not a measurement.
{"formula": "Sc3InS6", "space_group": "R3", "property": "point defect", "of": {"defect": "Sc vacancy", "site": ["Sc", "3a", 0, 0, 0]}, "method": {"name": "HSE06 supercell at one k-point, with the atoms held where r²SCAN left them after a search in PBEsol, and corrected for its size", "program": "VASP 6.6.1, with our DFT code for the band gap and the permittivities, and pydefect 0.10.1 for the correction"}, "notes": ["At a charge of −1 or above, the vacancy's holes can bond the anions around it in many ways. So further starting structures brought those anions together, or moved one towards the empty site. The most promising new structures, if any, were also relaxed in r²SCAN, and count where it finds them clearly lower. A still lower one isn't ruled out.", "Only the nearest neighbours are listed, so longer bonds may be left out.", "The remaining notes are on the crystal's structure and ground state.", "The gap in r²SCAN is typically 20 to 30% too narrow, by our tests."], "caution": "Some of these results are doubtful; see the notes after them.", "structure": {"cell": {"a": 6.495, "c": 17.626}, "sites": [["Sc", "3a", 0, 0, 0], ["Sc", "3a", 0, 0, 0.1958], ["Sc", "3a", 0, 0, 0.5049], ["In", "3a", 0, 0, 0.7017], ["S", "9b", 0.0015, 0.69, 0.5972], ["S", "9b", 0.0107, 0.3102, 0.0975]], "relaxed_in": "r²SCAN", "starting_structure": "a calculated one from the Alexandria database"}, "values": {"host_band_gap_eV": 2.4, "stable_charges": null, "transition_levels": [{"charges": "+3/+1", "above_valence_band_eV": 0.68, "below_conduction_band_eV": 1.72}, {"charges": "+1/-3", "above_valence_band_eV": null, "below_conduction_band_eV": null}]}, "ground_state": {"method": "r²SCAN", "program": "our DFT code", "energy_above_hull_meV_per_atom": 45, "magnetic_order": "none"}, "notes_on_the_results": {"notes": ["Charges from +3 to −3 were calculated, in a supercell of 50 atoms whose images lie 9.5 Å apart. There, at one mean-value k-point, away from Γ, VASP relaxed 51 defect structures with PBEsol, and then, with r²SCAN, the best at each charge that the defect held. A relaxation stops, often at its first step in the second functional, once it is predicted to gain under 4 meV more in the first or 8 meV in the second, and that gain is counted. One that runs out of steps may have up to 50 meV left. The size correction (after Kumagai and Oba) uses a static permittivity of 20 to 23 by axis. Of three sites it is on the one that is lowest at a charge of −3, by 0.03 and 0.10 eV in PBEsol. Its other charges were started only there, and on another site its levels may differ.", "VASP then ran HSE06 on seven of the defect's structures and on the perfect cell, with the atoms held. Those are the states that were stable in r²SCAN or might become so, and the hybrid hasn't tested any other charge. The valence-band top is the perfect cell's highest level, moved by r²SCAN's step from its k-point to the true top, and the gap of 2.4 eV is HSE06's by our DFT code.", "As the Fermi level rises through the gap, the defect's charge seems to go from +3 to +1, then −3. (+3/+1) lies 0.68 eV above the valence-band top and 1.72 eV below the conduction-band bottom. It takes more than one electron at once (negative U), and there the charge +2 lies 0.18 eV higher. (+1/−3) isn't settled: at a charge of 0, its electron might trap itself in so polar a crystal, and no distortion that would trap it was calculated. Whatever that state's energy, the charges +1 and −1 cross 1.32 eV above the valence-band top and 1.09 eV below the conduction-band bottom, so the donor level is at least that deep. The charge of −3 may not be stable at all, since the state at a charge of 0 may lie lower.", "Counting from the valence-band top, the study from r²SCAN's energies, in the same gap, has (+3/+1) at 0.59 eV; (+1/−3) unsettled at 1.04 eV.", "At a charge of −3, its 6 nearest S (at first 2.55 to 2.62 Å away) move about 0.05 Å outwards. At a charge of +1, one S atom nearby moves 2.3 Å, and then has 2 S at 2.08 Å. At a charge of +3, one S atom nearby moves 2.1 Å, and then has 2 S at 2.01 to 2.10 Å, while one other S atom moves 1.4 Å towards the site, and 4 atoms have between them formed 3 S–S bonds of 2.01 to 2.13 Å.", "These further numbers aren't settled. By HSE06's own states, at +3, +2, +1, −1, −2 and −3, (+1/−3) lies 1.16 eV above the valence-band top.", "HSE06 often makes so wide a gap too narrow, by a few tenths of an eV or, in the widest, by over 2 eV, so levels may lie further from one edge or both than is given, and one just inside the true gap may be missed."], "on_the_method": {"known_error": "This sort of defect wasn't checked systematically, but donors' levels deeper than 0.1 eV were 0.3 eV from measured ones on average, and anion vacancies' 0.5 eV."}}, "run_times": {"this_property": ["Our DFT code, r²SCAN single point (10 atoms, 50 k-points): 7 s on 4 vCPUs (Intel Xeon 6975P-C).", "Our DFT code, HSE06 single point with band energies (10 atoms, 50 k-points, bands at 2 k-points): 57 s on 16 vCPUs (AMD EPYC).", "Our DFT code, r²SCAN single point with band energies (10 atoms, 98 k-points, bands at 4 k-points): 12 s on 4 vCPUs (Intel Xeon Platinum 8259CL).", "Our DFT code, r²SCAN DFPT Γ-point phonons, permittivity and Born charges with their ground state (10 atoms, 81 k-points, further k-points of its own for the field's response): 5 s on one H100 GPU.", "pydefect, finite-size charge corrections, 74 runs: 2 to 6 s each on 4 vCPUs, summing to 3.3 min.", "Its runs, timed or not, include those on the perfect crystal, and the semilocal search for the defect's structures."]}}